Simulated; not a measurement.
{"material": "amorphous Hf₅₈Al₄₂ oxynitride with 39% N", "family": "amorphous high-κ oxides", "design": {"base": "Al", "second": "Hf", "second_percent": 58, "third": null, "third_percent": 0, "fourth": null, "fourth_percent": 0, "nitrogen": 39}, "nominal_atomic_percent": {"Al": 16.81, "Hf": 23.22, "N": 23.39, "O": 36.58}, "method": "The learned potential PET-MAD-S 1.6 cooled 6 melts of about 100 atoms (starting temperature 4100 to 4400 K) at 91 to 97 K/ps, with its pressure corrected to DFT's, to 45% of their starting temperature, and then to 300 K in a few ps. r²SCAN+rVV10 then relaxed each glass's atoms and volume at 0 K. Springs kept the hot anions from pairing. So fast a quench leaves more disorder than a real glass has, and the composition may really crystallise or unmix. VASP then calculated the cells in r²SCAN+rVV10 at one k-point, without spin. A cell counts as relaxed if no force is over 0.15 eV/Å. A learned potential proposes how the ions follow a strain or a field, and directions in which it slides are pinned. That can leave one cell's modulus a fifth too high. The moduli are Voigt's averages, an upper bound. Neighbours are counted within 1.32 times the cation's usual distance to its three nearest anions, and their means are over the cations. The mean bond length averages each kind of bond's median. The formation energy is from the elements' crystals and molecules, whose runs had their own cutoff and k-meshes, with no correction. The electrons' responses are plain r²SCAN's. The spectrum is of independent electrons on a finer mesh, with the empty bands raised by HSE06's shift. Tauc's line is fitted where α is 30,000 to 200,000 per cm, and no gap is given where it ends well below the cells' lowest transitions. The index is at 633 nm, from ε∞ in a finite field, with that spectrum's dispersion.", "check_against_measurements": {"summary": "Against measurements on dense films and bulk glasses of oxides and oxynitrides, this method's mean error, and its root-mean-square error in a change, were: density 1% low and 5% (45 cases); Young's modulus 18% low and 21% (29 cases); index 1% high and 3% (34 cases); dielectric constant κ 3% low and 37% (76 cases); Tauc gap 13% low and 23% (31 cases, and 1 with no value). Over amorphous materials of all sorts, they were 1% high and 2% for 50 bond lengths, and 1% high and 13% for 53 coordination numbers. No formation energy or thermal conductivity was compared.", "properties": {"density": {"bar": "met", "least_change_taken_as_resolved": "12%"}, "Young's modulus": {"bar": "missed, with an error in a change of 21% (23% among films), against a bar of 11% and 64% for predicting no change", "least_change_taken_as_resolved": "26%"}, "refractive index": {"bar": "missed, with an error in a change of 4.1% among films, against a bar of 3.5% and 19% for predicting no change", "least_change_taken_as_resolved": "7%"}, "dielectric constant κ": {"bar": "missed, with an error in a change of 37% (45% among films), against a bar of 15% and 90% for predicting no change", "least_change_taken_as_resolved": "57%"}, "Tauc gap": {"bar": "missed, with an error in a change of 23%, against a bar of 9% and 39% for predicting no change", "least_change_taken_as_resolved": "26%"}, "mean bond length": {"bar": "missed, with an error in a change of 2.7% among films, against a bar of 2% and 22% for predicting no change", "least_change_taken_as_resolved": "4%"}, "mean coordination number": {"bar": "missed, with an error in a change of 13% (15% among films), against a bar of 10% and 69% for predicting no change", "least_change_taken_as_resolved": "17%"}}}, "density_g_per_cm3": {"mean": 7.632, "standard_error": 0.078, "cells": 6}, "youngs_modulus_gpa": {"mean": 164.803, "standard_error": 3.125, "cells": 6}, "refractive_index": {"mean": 2.224, "standard_error": 0.011, "cells": 4}, "static_dielectric_constant": {"mean": 18.885, "standard_error": 0.821, "cells": 4}, "tauc_gap_ev": {"mean": 3.781, "standard_error": 0.143, "cells": 4}, "mean_coordination": {"mean": 5.234, "standard_error": 0.052, "cells": 6}, "mean_bond_length_angstrom": {"mean": 2.035, "standard_error": 0.005, "cells": 6}, "formation_energy_ev_per_atom": {"mean": -2.696, "standard_error": 0.006, "cells": 6}, "reuss_lower_bound_on_youngs_modulus_gpa": 153.545, "neighbours": {"Al": {"N": {"number": 1.9, "median_distance_angstrom": 1.877}, "O": {"number": 2.38, "median_distance_angstrom": 1.809}}, "Hf": {"N": {"number": 2.554, "median_distance_angstrom": 2.148}, "O": {"number": 3.367, "median_distance_angstrom": 2.128}}, "N": {"Al": {"number": 1.357, "median_distance_angstrom": 1.877}, "Hf": {"number": 2.536, "median_distance_angstrom": 2.148}}, "O": {"Al": {"number": 1.092, "median_distance_angstrom": 1.809}, "Hf": {"number": 2.147, "median_distance_angstrom": 2.128}}}, "spectrum": {"note": "Near and below the gap it includes the defect states that so fast a quench leaves.", "photon_energy_ev": [2.8, 3.3, 3.8, 4.3, 4.8, 5.3, 5.8, 6.3, 6.8], "epsilon_2": [0.0, 0.0, 0.004, 0.377, 1.176, 2.298, 3.199, 4.102, 4.762]}, "notes_on_the_results": {"remarks": ["HSE06's highest filled and lowest empty levels at Γ, which may be a defect's, lie 3.96, 3.99, 4.11, 3.63 eV apart in the cells. It puts the six levels on each side of the gap 0.86 eV further apart, on average, than r²SCAN does.", "Tauc's line is fitted to the cells' mean r²SCAN spectrum of independent electrons, raised by that much, where α is 30,000 to 200,000 cm⁻¹. α first reaches 10,000 cm⁻¹ at 4.05 eV and 100,000 cm⁻¹ at 4.80 eV.", "The cells' own indices are 2.202, 2.226, 2.215, 2.253, and those cells' mean density is 7.736 g/cm³."]}, "run_times": ["melt and quench on the learned potential PET-MAD-S 1.6 (with VASP's single points, to correct its pressure), 6 runs (97 to 100 atoms): 6,297 to 9,077 s each on 4 vCPUs (AMD EPYC).", "r²SCAN+rVV10 relaxation in VASP, 6 runs (97 to 100 atoms): 225 to 751 s each on 16 vCPUs (AMD EPYC, Intel Xeon).", "r²SCAN response to a field in VASP, 4 runs (97 to 100 atoms): 1,240 to 1,977 s each on 16 vCPUs (AMD EPYC).", "r²SCAN+rVV10 force constants in VASP, 4 runs (97 to 100 atoms): 573 to 1,287 s each on 16 vCPUs (AMD EPYC, Intel Xeon).", "r²SCAN+rVV10 elastic constants in VASP, 6 runs (97 to 100 atoms): 691 to 1,427 s each on 16 vCPUs (AMD EPYC, Intel Xeon).", "HSE06 levels in VASP, 4 runs (97 to 100 atoms): 162 to 245 s each on 16 vCPUs (AMD EPYC, Intel Xeon).", "r²SCAN optical spectrum in VASP, 4 runs (97 to 100 atoms): 627 to 848 s each on 16 vCPUs (AMD EPYC)."]}